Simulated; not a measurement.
{"formula": "CrGeTe4", "space_group": "Imma", "property": "electric field gradients and quadrupole couplings", "method": {"name": "r²SCAN+rVV10", "program": "dft", "known_error": "In our tests on 74 crystals, none a known magnet or with a U, 83 quadrupole couplings lay typically 10% from the measured ones, but small ones can be far off, and in four salts with nearly degenerate d orbitals Fe's Mössbauer splittings were mostly 1.6 to 3 times too large."}, "notes": ["The gradients are for atoms at rest. Vzz is the tensor's principal value of largest size. A coupling is the size of eQVzz/h, for the isotope's tabulated quadrupole moment Q (Stone, IAEA, INDC(NDS)-0833, 2021). A site's number counts its element's sites in the structure's order.", "Spin–orbit coupling is left out, which can move the gradients at and beside Te. In our tests it moved some heavy elements' by next to nothing, and Bi's in Bi₂Se₃ by over half.", "The gradients are those of the magnetic state, whose order, uneven filling of the orbitals or slight distortion can give a site a gradient or an asymmetry that the structure's symmetry forbids. Where it makes a site's atoms differ, the largest is given. An NQR line leaves out the hyperfine field of that order, which would split it.", "The remaining notes are on the crystal's structure and ground state.", "r²SCAN+rVV10 can give a metal moments that are too large, or that the real one lacks, and can choose the wrong order."], "caution": "Some of these results are doubtful; see the notes after them.", "values": {"sites": {"Cr": {"Vzz_1e21_V_per_m2": 0.81, "asymmetry": 0.7, "Vzz_axis": "at 43° to its shortest bond (to Te)", "isotope": "53Cr", "quadrupole_coupling_size_MHz": 2.94, "highest_NQR_line_MHz": 1.59}, "Ge": {"Vzz_1e21_V_per_m2": 1.95, "asymmetry": 0.76, "isotope": "73Ge", "quadrupole_coupling_size_MHz": 9.22, "highest_NQR_line_MHz": 1.46}, "Te1": {"Vzz_1e21_V_per_m2": 24.4, "asymmetry": 0.64}, "Te2": {"Vzz_1e21_V_per_m2": -25.2, "asymmetry": 0.39}}}, "structure": {"cell": {"a": 7.597, "b": 7.798, "c": 11.232}, "sites": [["Cr", "4c", 0.25, 0.25, 0.25], ["Ge", "4a", 0, 0, 0], ["Te", "8h", 0, 0.0049, 0.2481], ["Te", "8i", 0.2318, 0.25, 0.4888]], "relaxed_in": "r²SCAN+rVV10", "starting_structure": "a calculated one from the Alexandria database"}, "ground_state": {"method": "r²SCAN+rVV10", "program": "dft", "energy_above_hull_meV_per_atom": 106, "magnetic_order": "ferromagnetic", "kind_of_order_is_decided_in_this_method": false}, "notes_on_the_results": {"notes": ["By Löwdin's projections, Cr's d orbitals hold 4.95 electrons, and dxy + dx²−y² − (dxz + dyz)/2 − dz² is +0.03, with z along the axis of Vzz. These counts move charge from anions to cations, so they compare only between sites with like neighbours, and to about 0.03 electron. A positive imbalance makes Vzz more positive, but uneven p orbitals, which aren't counted, often outweigh it.", "At Ge, Te1 and Te2, a coarser mesh of k-points may change the gradient by up to a quarter, or by 0.04 × 10²¹ V/m² where it is small.", "The remaining notes are on the crystal's structure and ground state.", "The magnetic order is undecided, since the lowest states are too close to rank with confidence."]}, "run_times": {"this_property": ["r²SCAN+rVV10 single point with electric field gradients, 2 runs (12 atoms, spin-polarised): 57 s (300 k-points) and 1.9 min (576 k-points) on 16 vCPUs (Intel Xeon).", "r²SCAN+rVV10 single point (12 atoms, 320 k-points, spin-polarised): 77 s on 16 vCPUs (Intel Xeon).", "Together these used 67 vCPU-minutes."]}}